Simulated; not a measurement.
{"material": "A free film of monoclinic (P2₁/c) ZrO2 with (-101) faces, 8 layers of cations thick, in a 1×2 cell, at its crystal's own lattice, bare", "series": ["A free film of monoclinic (P2₁/c) ZrO2 with (-101) faces, 8 layers of cations thick, at its crystal's own lattice, bare. What changes is the cell, in which a larger one allows more reconstructions.", "A free film of a compound in the phase monoclinic (P2₁/c) with (-101) faces, 8 layers of cations thick, in a 1×2 cell, at its crystal's own lattice, bare. What changes is the compound."], "method": "Plane-wave PAW DFT in VASP 6.6.1, with static nuclei and a 600 eV cutoff, on a neutral periodic film of Zr32O64 with 14 Å of vacuum and a dipole correction. It was cut from the crystal's r²SCAN+rVV10 structure (indexed on a cell of 5.130, 5.234 and 5.291 Å at 90.0°, 99.1° and 90.0°), with a face of 5.234 × 13.519 Å at 90.0°. Energies are on a 2×1 k-mesh that is shifted off Γ. Levels are on a 2×1 one with Γ, which can miss a band's edge, and so are HSE06's energies, as differences from r²SCAN+rVV10's. One-shot HSE06 is HSE06's energy and levels on r²SCAN+rVV10's orbitals, without self-consistency. There is no vibrational energy, substrate or electrode. The learned potential PET-MAD, with an electrostatic term of ours, relaxed 347 arrangements of a face on 1 cut between the layers of cations, with the inside held, and then 25 whole films. It also relaxed 3 starts made from the forms that like films take at another thickness or strain, in a smaller cell or in a like compound. With steps from PET-MAD, r²SCAN+rVV10 relaxed 4 structures, and this is the lowest that keeps the phase. The others ended +0.00, +0.02 and +0.39 eV from it. No larger cell was searched, and no other phase unless this film or a like one fell into it. Every atom was free, with no symmetry. The other functionals' values are single points on that structure and on its crystal's. By our own marks, a film keeps its phase if at most a twentieth of its middle layers' bonds break, as few are new, and as vectors they lie within 0.42 Å of the crystal's on average. A bond that moves by over 1.2 Å counts as broken.", "known_errors": ["r²SCAN+rVV10's bare surface energies, as means over Wulff shapes, against 17 measured on oxides, nearly all by calorimetry on powders: 28% off on average (our mark is 25%), and 7 are too large in size; the changes between them are 79% off (mark 50%), and 37 of 49 go the right way. This missed our marks. The measurements disagree too: monoclinic ZrO2 has 3.45 J/m² by its heat of solution (Radha et al., 2009), and 1.93 by that of adsorbing water (Drazin and Castro, 2015).", "r²SCAN+rVV10's shifts of the outer atoms, against 18 from diffraction on TiO2, Al2O3, MgO and ZnO: 64% off on average (our mark is 40%), and 12 are too large in size; 16 of 18 have the right sign. This missed our marks.", "The crystals' ionisation energies in HSE06, one-shot or self-consistent, against 9 from photoemission on oxides and GaN: 7% off on average (our mark is 10%), and 3 are too large in size; the changes between them are 71% off (mark 50%), and 24 of 27 go the right way. This missed our marks.", "A search with twice the effort, from another seed, found a lower form, by over 0.02 J/m², in 0 of 40 bare films that keep their phase. The largest gain was 0.00 J/m², or 0% of their mean surface energy.", "The records give the forms so found, but a film with no such start may have missed as much.", "In PBEsol, Quantum ESPRESSO's energies for each area differ from VASP's by 1.1% on average, in 82 of our bare films.", "On average over the 319 of our bare ZrO2 films that had both, one-shot HSE06 differs from self-consistent HSE06 by 0.2% in the energy for each area, +0.05 eV (+0.6%) in the ionisation energy and +0.12 eV (+2.4%) in the gap."], "thickness_at_the_crystal's_density_nm": 1.59, "r²SCAN+rVV10_phase": "Of the 156 bonds that its middle has as cut, it has broken 0, and it has made 0 new. As vectors they lie 0.17 Å from the crystal's. The coordination there is 6.8. So it keeps its phase.", "energies": {"about": "The film's energy over that of its crystal, for the area of its two faces, so it's their mean.", "surface_energy_J_per_m2": {"r²SCAN+rVV10": 1.654, "r²SCAN": 1.465, "PBEsol": 1.342, "LDA": 1.518, "one-shot HSE06": 1.363, "spread_as_percent_of_the_main_value": 19}, "the_compound's_usual_phase": "monoclinic (P2₁/c)", "the_film's_energy_over_that_phase's_crystal_meV_per_cation": {"r²SCAN+rVV10": 456.6, "r²SCAN": 404.3, "PBEsol": 370.3, "LDA": 419.0, "one-shot HSE06": 376.2}}, "r²SCAN+rVV10_stress": {"about": "The film's stress beyond its crystal's, as the mean of its two faces. It's positive where a face would shrink, and x is along the cell's first axis.", "surface_stress_N_per_m": {"xx": -3.53, "yy": 1.67, "xy": 0.0}}, "levels_eV": {"the_top's_vacuum_over_the_bottom's": {"r²SCAN+rVV10": 0.0, "r²SCAN": 0.0, "PBEsol": 0.0, "LDA": 0.0}, "about_the_edges": "Against the vacuum beside each face. The film's own edges are its last filled and first empty levels, wherever in the film they lie. The crystal's edges are those of the bulk, placed by the mean potential at the middle layers' cations, so they leave out surface states and confinement.", "the_film's_own_edges": {"r²SCAN+rVV10": {"top": {"ionisation_energy": 6.72, "electron_affinity": 2.38}, "bottom": {"ionisation_energy": 6.72, "electron_affinity": 2.37}, "gap": 4.35}, "one-shot HSE06": {"top": {"ionisation_energy": 7.47, "electron_affinity": 1.92}, "bottom": {"ionisation_energy": 7.47, "electron_affinity": 1.92}, "gap": 5.55}}, "the_crystal's_edges": {"r²SCAN+rVV10": {"top": {"ionisation_energy": 6.67, "electron_affinity": 2.53}, "bottom": {"ionisation_energy": 6.67, "electron_affinity": 2.53}, "gap": 4.14}, "one-shot HSE06": {"top": {"ionisation_energy": 7.41, "electron_affinity": 2.09}, "bottom": {"ionisation_energy": 7.41, "electron_affinity": 2.09}, "gap": 5.31}}}, "r²SCAN+rVV10_structure": {"about": "Coordinations are Hoppe's effective ones, with their weighted bond lengths. An anion's charge is Bader's, with its hydrogens'. A face's anions are those down to 1.2 Å under its outer layer of cations.", "space_group_within_0.05_A": "P2_1", "its_cut_leaves_two_like_faces": true, "the_crystal": {"coordination": 6.7, "bond_A": 2.143, "bader_charge_e": 2.67, "anions": ["8 O on 3 cations at 2.10 Å, -1.31 e", "8 O on 4 cations at 2.21 Å, -1.36 e"]}, "layers_of_cations_from_the_top": {"coordination": [4.8, 6.8, 6.9, 6.8, 6.8, 6.9, 6.8, 4.8], "bond_A": [2.044, 2.14, 2.162, 2.141, 2.141, 2.162, 2.14, 2.044], "bader_charge_e": [2.59, 2.66, 2.67, 2.68, 2.68, 2.67, 2.66, 2.59]}, "spacings_between_them_A": [1.739, 1.867, 2.008, 1.912, 2.008, 1.867, 1.739], "their_changes_from_the_crystal's_percent": [-12.3, -5.8, 1.3, -3.5, 1.3, -5.8, -12.3], "each_face's_anions_and_any_foreign_ones_inside": {"top": ["2 O on 2 cations at 2.00 Å, -1.29 e", "6 O on 3 cations at 2.11 Å, -1.31 e"], "bottom": ["2 O on 2 cations at 2.00 Å, -1.29 e", "6 O on 3 cations at 2.11 Å, -1.31 e"]}, "cell_A": [[5.234, 0.0, 0.0], [0.0, 13.519, 0.0], [0.0, 0.0, 29.2]], "fractional_positions": {"O": "0.0186 0.9205 0.7601; 0.0186 0.4205 0.7601; 0.7612 0.6918 0.7377; 0.7612 0.1918 0.7377; 0.2359 0.6687 0.7282; 0.2359 0.1687 0.7282; 0.6088 0.0313 0.7026; 0.6088 0.5313 0.7026; 0.7329 0.8282 0.6734; 0.7329 0.3282 0.6734; 0.0994 0.9909 0.6720; 0.0994 0.4909 0.6720; 0.2586 0.3039 0.6655; 0.2586 0.8039 0.6655; 0.8804 0.6668 0.6399; 0.8804 0.1668 0.6399; 0.4025 0.0952 0.6250; 0.4025 0.5952 0.6250; 0.7597 0.9534 0.6038; 0.7597 0.4534 0.6038; 0.2442 0.9199 0.5921; 0.2442 0.4199 0.5921; 0.6449 0.7901 0.5687; 0.6449 0.2901 0.5687; 0.1406 0.7142 0.5658; 0.1406 0.2142 0.5658; 0.7509 0.5834 0.5389; 0.7509 0.0834 0.5389; 0.2643 0.0507 0.5284; 0.2643 0.5507 0.5284; 0.8649 0.9195 0.5012; 0.8649 0.4195 0.5012; 0.3649 0.8403 0.4988; 0.3649 0.3403 0.4988; 0.7642 0.7091 0.4716; 0.7642 0.2091 0.4716; 0.2508 0.6765 0.4611; 0.2508 0.1765 0.4611; 0.6406 0.5458 0.4342; 0.6406 0.0458 0.4342; 0.1449 0.9698 0.4313; 0.1449 0.4698 0.4313; 0.7441 0.8401 0.4079; 0.7441 0.3401 0.4079; 0.2596 0.8065 0.3962; 0.2596 0.3065 0.3962; 0.9024 0.6649 0.3751; 0.9024 0.1649 0.3750; 0.3803 0.0932 0.3601; 0.3803 0.5932 0.3601; 0.7584 0.4562 0.3345; 0.7584 0.9562 0.3345; 0.5993 0.7691 0.3280; 0.5993 0.2692 0.3280; 0.2327 0.4319 0.3266; 0.2327 0.9319 0.3266; 0.1086 0.7287 0.2974; 0.1086 0.2287 0.2974; 0.7357 0.5913 0.2718; 0.7356 0.0913 0.2718; 0.2610 0.5683 0.2623; 0.2610 0.0683 0.2623; 0.5185 0.8395 0.2399; 0.5185 0.3395 0.2399", "Zr": "0.9713 0.0511 0.7276; 0.9713 0.5511 0.7276; 0.0105 0.7979 0.7223; 0.0105 0.2979 0.7223; 0.5253 0.6827 0.6777; 0.5253 0.1827 0.6777; 0.4661 0.9428 0.6532; 0.4661 0.4428 0.6532; 0.9635 0.8093 0.6080; 0.9635 0.3093 0.6080; 0.0465 0.5678 0.5950; 0.0465 0.0678 0.5950; 0.5433 0.9389 0.5406; 0.5433 0.4389 0.5406; 0.4676 0.6929 0.5249; 0.4676 0.1929 0.5249; 0.9676 0.0669 0.4751; 0.9676 0.5669 0.4751; 0.0433 0.8209 0.4594; 0.0433 0.3209 0.4594; 0.5464 0.1921 0.4050; 0.5464 0.6921 0.4050; 0.4634 0.4507 0.3920; 0.4634 0.9507 0.3920; 0.9659 0.8173 0.3468; 0.9659 0.3173 0.3468; 0.0251 0.5774 0.3223; 0.0251 0.0774 0.3223; 0.5103 0.4622 0.2777; 0.5103 0.9622 0.2777; 0.4712 0.7089 0.2724; 0.4712 0.2090 0.2724"}}, "run_times": ["a crystal's r²SCAN+rVV10 relaxation in VASP, with steps from PET-MAD, 10 runs (12 to 24 atoms): 274 to 1,537 s each on 16 vCPUs (AMD EPYC, Intel Xeon).", "a search of the faces with the learned potential PET-MAD, 4 runs (48 to 96 atoms): 136 to 636 s each on 16 vCPUs (AMD EPYC, Intel Xeon).", "a film's r²SCAN+rVV10 relaxation in VASP, with steps from PET-MAD (48 atoms): 1,374 s on 16 vCPUs (AMD EPYC).", "a film's r²SCAN+rVV10 relaxation in VASP, with steps from PET-MAD, 4 runs (96 atoms): 1,801 to 2,219 s each on 32 vCPUs (AMD EPYC).", "relaxations with the learned potential PET-MAD, 2 runs (48 to 96 atoms): 38 to 42 s each on 8 vCPUs (AMD EPYC).", "a film's single points in VASP, in r²SCAN+rVV10, r²SCAN, PBEsol and the LDA, with Bader's charges by critic2 (96 atoms): 2,095 s on 32 vCPUs (AMD EPYC).", "a film's one-shot HSE06 single point in VASP, after one in r²SCAN+rVV10 (96 atoms): 2,159 s on 32 vCPUs (Intel Xeon).", "a crystal's single points in VASP, in r²SCAN+rVV10, r²SCAN, PBEsol and the LDA, with Bader's charges by critic2 (24 atoms): 504 s on 8 vCPUs (AMD EPYC).", "a crystal's one-shot HSE06 single point in VASP, after one in r²SCAN+rVV10 (24 atoms): 170 s on 16 vCPUs (Intel Xeon).", "a crystal's single points in VASP, in r²SCAN+rVV10, r²SCAN, PBEsol and the LDA, with Bader's charges by critic2 (12 atoms): 179 s on 16 vCPUs (AMD EPYC).", "a crystal's one-shot HSE06 single point in VASP, after one in r²SCAN+rVV10 (12 atoms): 197 s on 8 vCPUs (AMD EPYC).", "a crystal's r²SCAN+rVV10 relaxation in VASP, with steps from PET-MAD, 2 runs (12 atoms): 330 to 446 s each on 8 vCPUs (Intel Xeon)."]}